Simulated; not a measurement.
{"formula": "La4NiIr2", "space_group": "C2/m", "property": "optical response and colour of a metal", "method": {"name": "r²SCAN", "program": "dft", "known_error": "In our tests on 21 metals, its reflectance near 633 nm missed the measured one by 4 percentage points in the median, but by 19 to 28 in copper, TiN and AuAl₂, and in an earlier test by 38 in VN."}, "notes": ["The spectrum is that of independent particles, without local fields or spin–orbit coupling. The free electrons' damping isn't calculated, but taken as 0.1 eV. The transitions between bands are smeared by 0.1 eV, and their lifetimes, which would smooth peaks and dips, are left out.", "A reflectance is a flat surface's at normal incidence, and the colour is that of its mirror reflection in daylight. They and ε are means over polarisations. The film is free-standing and has that mean ε, and the sunlight is AM1.5G. The sphere is far smaller than the wavelength, and a value for a range is a mean over photon energy. The dip is the lowest clear local minimum from 390 to 750 nm, and its place is only rough.", "r²SCAN misplaces the f levels of La, so the transitions from or to them are unreliable.", "The lowest plasmon is taken as the first energy at which ε₁ rises through zero with an ε₂ under 2, or under 5 if that zero is sharp. The strongest peak of energy loss can lie far higher. Over 8 eV ε₁ often grazes zero, so the plasmon can be many eV wide, and another zero could have counted. Its energy hasn't been tested against measurement."], "structure": {"cell": {"a": 13.97, "b": 4.429, "c": 7.543, "beta": 122.38}, "sites": [["La", "4i", 0.1459, 0, 0.5007], ["La", "4i", 0.3833, 0, 0.0716], ["Ni", "2a", 0, 0, 0], ["Ir", "4i", 0.2212, 0, 0.2199]], "relaxed_in": "r²SCAN", "starting_structure": "a calculated one from the Alexandria database"}, "values": {"unscreened_plasma_energy_of_free_electrons_eV": 3.24, "least_unscreened_plasma_energy_over_polarisations_eV": 2.97, "polarisation_of_plasmon_and_onset": "in the direction in which the crystal conducts best", "lowest_plasmon_eV": 10.93, "interband_onset_eV": null, "reflectance_percent": {"450 nm": 39, "550 nm": 48, "633 nm": 50, "650 nm": 51}, "permittivity_at_633_nm": {"ε1": -0.3, "ε2": 16}, "dip_in_reflectance": {"wavelength_nm": 480, "reflectance_percent": 38}, "interband_ε2": {"0.5 eV": 47, "0.75 eV": 34, "1 eV": 31, "1.25 eV": 25, "1.5 eV": 19, "2 eV": 15, "3 eV": 13, "5 eV": 7.3}, "plasmonic_quality_−ε1/ε2_at_633_nm": 0.02, "colour_CIELAB": {"L*": 74, "a*": 1, "b*": 8, "C*": 8}, "sunlight_absorbed_by_an_opaque_piece_percent": 47, "daylight_through_a_10_nm_film_percent": 33, "width_of_hyperbolic_range_eV": 0.0, "absorption_of_a_small_sphere_in_water_um2_per_um3": {"400 to 700 nm": 16, "700 to 1350 nm": 6.5}, "mean_interband_ε2_from_800_to_2500_nm": 30}, "ground_state": {"method": "r²SCAN", "program": "dft", "energy_above_hull_meV_per_atom": 31, "magnetic_order": "none"}, "notes_on_the_results": {"notes": ["The free electrons' plasma energy is 3.24 eV (3.6 at 26° from c, 3.2 at 58° from a and 3.0 along b). The plasmon is given for light polarised in the direction in which the crystal conducts best. That polarisation's ε₁ first rises through zero at 0.82 eV, but with an ε₂ of 30 that is too damped to count as a plasmon. The lowest zero that is sharp, or has little loss, is the plasmon at 10.93 eV.", "Up to 8 eV, the mean ε₂ of the transitions between bands has a local peak of 15 at 3.5 eV. For light polarised in the direction in which the crystal conducts best, the ε₂ of the transitions between bands is already over 1 at 0.3 eV, the lowest energy that is looked at, so no onset is given. A clear window, in which it stays under 1 just above the plasmon, is looked for only where the plasmon lies under 5 eV.", "At 633 nm, by axis, ε is −1.9 + 16i at 46° from c, −0.31 + 17i at 13° from a and 1.3 + 15i along b. Depending on the polarisation, the reflectance runs from 48 to 52%, a contrast of 4 points.", "Between 0.5 and 5 eV, a small sphere of it in water absorbs with its most prominent peak at 2.44 eV, where its cross-section for each volume is 21 μm² per μm³ and ε is 1.1 + 9.4i for the polarisation that absorbs most. By 5 eV that cross-section has risen further, to 71. The sphere's plasmon needs ε₁ near −3.5 and a small ε₂.", "From 1.60 eV to 2.45 eV, ε₁ is negative for one polarisation and positive for another, and that is the widest of several such stretches. But to count as hyperbolic it has to be larger in size than ε₂ in both, and no such range is 0.05 eV wide. Within that stretch it comes nearest at 1.88 eV, where ε is −1.9 + 17i at 52° from c and 1.7 + 16i along b."]}, "run_times": {"this_property": ["r²SCAN single point with independent-particle optics (7 atoms, 288 k-points, 144-point k-mesh for the optics, 167 bands, k·p interpolation between the k-points): 2.8 min on 4 vCPUs (AMD EPYC)."]}}